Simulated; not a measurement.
{"formula": "ZnTc2O8", "space_group": "P-3m1", "property": "spin–orbit splittings at the band edges", "method": {"name": "r²SCAN with spin–orbit coupling", "program": "dft", "known_error": "In our tests on 11 semiconductors with no atom heavier than tellurium, r²SCAN's split-off energies were typically 5% under the measured ones (in Carrier and Wei, arXiv:cond-mat/0403409), while its gaps are usually too narrow, and its spin splittings have had only one test against measurement (Sakano et al., arXiv:1205.3005)."}, "notes": ["The bands, and so the gap, were made self-consistent with spin–orbit coupling, with no atom moved.", "The crystal has an inversion, which with time reversal keeps every level twofold, so no band's spins are split.", "Coordinates of k are in the reciprocal axes of the conventional cell.", "The remaining notes are on the crystal's structure and ground state.", "The gap in r²SCAN+rVV10 is typically 20 to 30% too narrow, by our tests."], "structure": {"cell": {"a": 5.686, "c": 5.953}, "sites": [["Zn", "1a", 0, 0, 0], ["Tc", "2d", "1/3", "2/3", 0.2924], ["O", "2d", "1/3", "2/3", 0.5764], ["O", "6i", 0.1686, 0.8314, 0.198]], "relaxed_in": "r²SCAN+rVV10", "starting_structure": "a guess, made by putting other elements into another crystal's structure, and relaxing or resizing it with learned potentials"}, "values": {"r²SCAN_gap_without_the_coupling_eV": 3.57, "r²SCAN_gap_with_the_coupling_eV": 3.56, "valence_top_at": "Γ", "conduction_bottom_at": "near k = (0.33, 0, 0.42)", "valence_spin_splitting_meV": 0, "valence_spin_splitting_coefficient_α_eV_Å": 0, "conduction_spin_splitting_meV": 0, "conduction_spin_splitting_coefficient_α_eV_Å": 0}, "ground_state": {"method": "r²SCAN+rVV10", "program": "dft", "energy_above_hull_meV_per_atom": 0, "magnetic_order": "none"}, "notes_on_the_results": {"notes": ["Without the coupling, neither edge is a threefold level that lies clear of the other bands, so no split-off energy is given."]}, "run_times": {"this_property": ["r²SCAN single point, 2 runs (11 atoms): 5 s (4×4×4 k-mesh) and 6 s (336 k-points) on 4 vCPUs (AMD EPYC).", "r²SCAN single point with band energies, 3 runs (11 atoms, 4×4×4 k-mesh): from 6 s (bands at 15 k-points) to 11 s (bands at 79 k-points) on 4 vCPUs (AMD EPYC), summing to 26 s.", "r²SCAN+SOC single point with band energies (11 atoms, 4×4×4 k-mesh, with a search for the band edges over many further k-points): 7 s on 16 vCPUs (AMD EPYC).", "Together these used 4.3 vCPU-minutes."]}}